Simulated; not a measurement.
{"formula": "Ba2Pd3Ga4Ge", "space_group": "P-4m2", "property": "electric field gradients and quadrupole couplings", "method": {"name": "r²SCAN", "program": "our DFT code", "known_error": "In our tests on 74 crystals, 83 quadrupole couplings of various elements lay typically 10% from the measured ones, and within 25% four times in five, though small ones can be far off."}, "notes": ["The gradients are for atoms at rest. Vzz is the tensor's principal value of largest size. A coupling is the size of eQVzz/h, for the isotope's tabulated quadrupole moment Q (Stone, IAEA, INDC(NDS)-0833, 2021). A site's number counts its element's sites in the structure's order."], "caution": "Some of these results are doubtful; see the notes after them.", "values": {"sites": {"Ba": {"Vzz_1e21_V_per_m2": 1.68, "asymmetry": 0.55, "isotope": "137Ba", "quadrupole_coupling_size_MHz": 9.59, "highest_NQR_line_MHz": 5.03}, "Pd1": {"Vzz_1e21_V_per_m2": 4.2, "asymmetry": 0.0, "isotope": "105Pd", "quadrupole_coupling_size_MHz": 67.0, "highest_NQR_line_MHz": 20.1}, "Pd2": {"Vzz_1e21_V_per_m2": -5.35, "asymmetry": 0.01, "isotope": "105Pd", "quadrupole_coupling_size_MHz": 85.3, "highest_NQR_line_MHz": 25.6}, "Ga1": {"Vzz_1e21_V_per_m2": 1.01, "asymmetry": 0.0, "Vzz_axis": "along c", "isotope": "69Ga", "quadrupole_coupling_size_MHz": 4.18, "highest_NQR_line_MHz": 2.09}, "Ga2": {"Vzz_1e21_V_per_m2": 0.54, "asymmetry": 0.0, "Vzz_axis": "along c", "isotope": "69Ga", "quadrupole_coupling_size_MHz": 2.22, "highest_NQR_line_MHz": 1.11}, "Ga3": {"Vzz_1e21_V_per_m2": -3.13, "asymmetry": 0.13, "Vzz_axis": "along c (towards a neighbouring Pd)", "isotope": "69Ga", "quadrupole_coupling_size_MHz": 12.9, "highest_NQR_line_MHz": 6.49}, "Ge": {"Vzz_1e21_V_per_m2": -11.3, "asymmetry": 0.0, "isotope": "73Ge", "quadrupole_coupling_size_MHz": 53.7, "highest_NQR_line_MHz": 8.95}}}, "structure": {"cell": {"a": 4.511, "c": 10.582}, "sites": [["Ba", "2g", 0, 0.5, 0.2481], ["Pd", "1a", 0, 0, 0], ["Pd", "2g", 0, 0.5, 0.6204], ["Ga", "1c", 0.5, 0.5, 0.5], ["Ga", "1d", 0, 0, 0.5], ["Ga", "2g", 0, 0.5, 0.8693], ["Ge", "1b", 0.5, 0.5, 0]], "relaxed_in": "r²SCAN", "starting_structure": "a calculated one from the Alexandria database"}, "ground_state": {"method": "r²SCAN", "program": "our DFT code", "energy_above_hull_meV_per_atom": 68, "magnetic_order": "none"}, "notes_on_the_results": {"notes": ["At Ga1, a coarser mesh of k-points changes the gradient by 9%.", "At Ga2, a coarser mesh of k-points changes the gradient by 7%.", "By Löwdin's projections, Ga1's p orbital along the axis of Vzz holds 0.64 electrons, and the two across it 0.66 each on average; Ga2's p orbital along the axis of Vzz holds 0.65 electrons, and the two across it 0.66 each on average; Ga3's p orbital along the axis of Vzz holds 0.74 electrons, and the two across it 0.66 each on average. These counts move charge from anions to cations, so they compare only between sites with like neighbours, and to about 0.03 electron. In our tests an imbalance of under 0.2 electron followed the gradient poorly.", "The gradient at Pd1 and Pd2 is what is left of large parts that cancel. In our repeats of gradients over 0.3 × 10²¹ V/m² that passed our other checks, our DFT code's and VASP's sizes differed by over a quarter at 3 of 36 sites of Pd and 12 of 55 of Pt.", "At Ba, Pd1, Pd2 and Ge, a coarser mesh of k-points may change the gradient by up to a quarter, or by 0.04 × 10²¹ V/m² where it is small."]}, "run_times": {"this_property": ["Our DFT code, r²SCAN single point with electric field gradients (10 atoms, 1,960 k-points): 34 s on 16 vCPUs (AMD EPYC).", "Our DFT code, r²SCAN single point with electric field gradients (10 atoms, 864 k-points): 62 s on 4 vCPUs (AMD EPYC).", "Our DFT code, r²SCAN single point (10 atoms, 384 k-points): 50 s on 4 vCPUs (AMD EPYC).", "Together these used 17 vCPU-minutes."]}}